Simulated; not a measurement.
{"formula": "Ti2(PO4)2(SO4)", "space_group": "Cc", "property": "refractive index and optical absorption", "method": {"name": "r²SCAN by independent particles, moved to HSE06's gap, without excitons, local fields, phonons or spin–orbit coupling", "program": "dft", "known_error": "In our tests on 54 crystals with direct gaps over 1.2 eV, it missed the refractive index measured below the gap by 3% on average, while Abbe numbers were about a quarter too high, and absorption near the edge was often only half the measured."}, "notes": ["The onsets share the error of HSE06's gap. In our tests on 35 oxides of early transition metals to which it gave over 4 eV, HSE06's gap was always wider than the measured one, mostly an edge of absorption, by 1.0 eV on average.", "The remaining notes are on the crystal's structure and ground state.", "In a wide-gap oxide of Ti, V, Nb, Ta, Mo or W, the gap in r²SCAN is typically 0 to 15% below the measured edge of absorption, by our tests."], "values": {"refractive_index_at_long_wavelengths": 1.81, "electronic_permittivity": 3.27, "refractive_index_at_589_nm": 1.86, "refractive_index_at_589_nm_by_polarisation": {"at 60° from a": 1.84, "along b": 1.87, "at 25° from c": 1.87}, "birefringence_at_long_wavelengths": 0.026, "birefringence_at_589_nm": 0.031, "abbe_number": 21, "onset_of_direct_absorption_at_1_per_μm_eV": 4.47, "onset_above_band_gap_eV": 0.09, "onset_of_direct_absorption_at_10_per_μm_eV": 4.66, "direct_absorption_at_589_nm_per_μm": 0, "efficiency_of_an_ideal_solar_cell_0.5_μm_thick_by_direct_absorption_percent": 0.0}, "structure": {"cell": {"a": 14.789, "b": 8.528, "c": 8.81, "beta": 124.61}, "sites": [["Ti", "4a", 0, 0.2379, 0], ["Ti", "4a", 0.2217, 0.2526, 0.6522], ["P", "4a", 0.1106, 0.0309, 0.8253], ["P", "4a", 0.2507, 0.3929, 0.3306], ["S", "4a", 0.4645, 0.1032, 0.8201], ["O", "4a", 0.0404, 0.1354, 0.8626], ["O", "4a", 0.0285, 0.0678, 0.1553], ["O", "4a", 0.065, 0.3267, 0.4776], ["O", "4a", 0.1443, 0.3214, 0.169], ["O", "4a", 0.1859, 0.0738, 0.4898], ["O", "4a", 0.1778, 0.1346, 0.7841], ["O", "4a", 0.2603, 0.3678, 0.5113], ["O", "4a", 0.2504, 0.4298, 0.8008], ["O", "4a", 0.3486, 0.3174, 0.3429], ["O", "4a", 0.3726, 0.1761, 0.8177], ["O", "4a", 0.4625, 0.0664, 0.3444], ["O", "4a", 0.4525, 0.1305, 0.646]], "relaxed_in": "r²SCAN", "starting_structure": "a calculated one from the Materials Project"}, "ground_state": {"method": "r²SCAN", "program": "dft", "energy_above_hull_meV_per_atom": 0, "magnetic_order": "none"}, "notes_on_the_results": {"notes": ["Every transition is moved up by 1.27 eV, which makes the least direct gap 4.42 eV, as in HSE06. The band gap in HSE06 is 4.38 eV, and without phonons nothing is absorbed between the two.", "The transition across r²SCAN's least direct gap, at Γ, is forbidden or nearly so: its Kane energy 2|p|²/m is under 0.01 eV. The first transition at that point whose mean Kane energy is 1 eV or more lies 0.43 eV higher.", "Some polarisation reaches 1 per μm at 4.45 eV, and at 4.56 eV all of them do, a spread of 0.11 eV. The first polarisation lies at 14° from c and the last perpendicular to the bc plane, 76° apart.", "Up to 11 eV, the mean ε₂, smoothed, has peaks of 5.6 at 5.3 eV, 2.2 at 6.7 eV and 1.5 at 8.9 eV."]}, "run_times": {"this_property": ["HSE06 single point with band energies (34 atoms, 16 k-points, bands at 5 k-points): 82 s on 16 vCPUs (AMD EPYC).", "r²SCAN single point with independent-particle optics, 2 runs (34 atoms, 48 k-points): 26 s (1 k-point for the optics, 73 empty bands) and 9.0 min (119 empty bands) on 16 vCPUs (AMD EPYC).", "Together these used 2.9 vCPU-hours."]}}